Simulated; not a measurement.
{"material": "P6/mmm ScB₂(10-11) on P6₃/mmc C(0001)", "family": "joints between two conductors", "design": {"substrate": "C P6_3/mmc", "film": "ScB2", "fit": 1}, "method": "One abrupt interface between two stoichiometric slabs in vacuum, at 0 K, with the film strained to the substrate. Indices are on the axes of each space group's standard setting. Each crystal was relaxed beforehand in r²SCAN+rVV10 in VASP. The learned potential PET-MAD ranked its faces and endings, and with D3 chose the arrangement, and but for magnetic metals and some other magnets set the film's thinning and inner displacements and each slab's far face, which DFT holds as they are. r²SCAN+rVV10 in our DFT code (PAW, 480 eV, dipole correction) relaxed up to 6 Å on each side of the interface, and the same atoms of each slab alone, for up to three pairs of endings. The values are those of the pair with the highest work of separation less the cost of its two cuts, which is the potential's less what the bare slabs gain in DFT.", "check_against_measurements": {"summary": "The works were compared with published values for 30 pairs. The 6 pairs of solid elements, whose values rest on estimated surface energies, were 0.27 J/m² off (root mean square), but the 24 of a metal on a carbide, nitride or boride, mostly measured as liquid drops and then raised by 28% (the median by which the solid metals' calculated surface energies exceed their liquids' measured surface tensions), were 1.3 J/m² too high on average, and their differences hardly beat predicting none (1.15 against 1.26 J/m²). The work functions of 41 faces, nearly all of elements, were 0.31 eV off, and 0.11 eV too low on average. Works between other compounds, and the distance, are unchecked. About a fifth of the library was added after this comparison: most of its magnets, ordered alloys and semimetals, every crystal of over 24 atoms, and those with Pr, Nd or a noble gas.", "properties": {"work of separation": {"bar": "missed, with an error in a change of 1.18 J/m², against a bar of 0.45 and 1.44 for predicting no change", "least_change_taken_as_resolved": "1.45 J/m²"}, "contact potential": {"bar": "missed, with an error in a change of 0.41 eV, against a bar of 0.30 and 0.82 for predicting no change", "least_change_taken_as_resolved": "0.45 eV"}}}, "warnings": ["Nothing tests how far the two crystals would react in time, or whether this interface could be grown. Other faces, endings or oxygen contents can give very different values."], "caution": "Some of these results are doubtful; see the notes after them.", "substrate": {"formula": "C", "space_group": "P6_3/mmc", "lattice_lengths_A": [2.456, 2.456, 6.64], "face": "(0001)", "cells_in_the_ending": 1, "outer_planes_before_relaxing": "C₂, C₂ at 3.3 Å", "bare_work_function_eV": 4.32}, "film": {"formula": "ScB2", "space_group": "P6/mmm", "lattice_lengths_A": [3.143, 3.143, 3.53], "face": "(10-11)", "cells_in_the_ending": 1, "outer_planes_before_relaxing": "B, Sc at 0.4 Å, B at 0.7 Å, B at 2.2 Å", "on_the_relaxed_bare_face": "each element's outermost atom lies at a depth of 0.0 Å for B and 0.1 Å for Sc", "note": "The lattice lengths are the unstrained crystal's, and the bare levels the strained film's.", "bare_work_function_eV": 3.81}, "fit": "5 cells of ScB₂(10-11) on 13 of C(0001), with [4-51-3] along [7-5-20], in 67.9 Å² and 194 atoms; the film is strained by −0.7% and −2.4% in the plane and +0.4% along its normal", "values": {"work_of_separation_J_per_m2": 0.47, "shortest_distance_across_A": 2.93, "contact_potential_eV": -0.51}, "standard_errors": {"contact_potential_eV": 0.09}, "definitions": {"work_of_separation_J_per_m2": "The energy to part the interface into two relaxed slabs, with the film still strained.", "shortest_distance_across_A": "The shortest distance between an atom of the substrate and one of the film.", "contact_potential_eV": "The film's work function less the substrate's, on the bare faces that join.", "standard_errors": "Rough allowances for tied endings, a field in a slab, charge in r²SCAN's bands or a semimetal's gap on the k-mesh. They aren't statistical, and leave out the method's own error."}, "search": ["the learned potential PET-MAD, with D3's dispersion, relaxed 32 placings, and has a work of separation of 0.43 J/m² for this one", "C ends, before relaxing and in one cell of its face, in C₂, C₂ at 3.3 Å", "ScB₂ ends, before relaxing and in one cell of its face, in B, Sc at 0.4 Å, B at 0.7 Å, B at 2.2 Å"], "other_endings": [], "bonding": "shortest distance across 2.93 Å (Sc–C, the film's atom first); contacts within 1.17 times their covalent radii and 0.7 Å of both atoms' shortest: none", "structure": {"cell_A": [[-2.456, 8.508, 0.0], [-6.14, -6.381, 0.0], [0.0, 0.0, 38.4]], "symbols": "C C C C C C C C C C C C C C C C C C C C C C C C C C C C C C C C C C C C C C C C C C C C C C C C C C C C C C C C C C C C C C C C C C C C C C C C C C C C C C C C C C C C C C C C C C C C C C C C C C C C C C C C B Sc B B Sc B B Sc B B Sc B B Sc B B Sc B B Sc B B Sc B B Sc B B Sc B B Sc B B Sc B B Sc B B Sc B B Sc B B Sc B B Sc B B Sc B B Sc B B Sc B B Sc B B Sc B B Sc B B Sc B B Sc B B Sc B B Sc B B Sc B B Sc B B Sc B", "substrate_atoms": 104, "positions_from_the_learned_potential_A": [[-4.93, -4.26, 7.09], [-4.93, -2.84, 7.09], [-4.92, -4.26, 10.59], [-3.69, -3.55, 10.59], [-4.99, -4.29, 14.09], [-4.99, -2.87, 14.09], [-5.05, -4.33, 17.44], [-3.82, -3.62, 17.47], [-6.16, -2.13, 7.09], [-6.16, -0.71, 7.09], [-6.15, -2.13, 10.59], [-4.92, -1.42, 10.59], [-6.22, -2.16, 14.09], [-6.22, -0.74, 14.08], [-6.27, -2.2, 17.48], [-5.04, -1.49, 17.41], [-7.39, -0.0, 7.09], [-7.39, 1.41, 7.09], [-7.37, -0.0, 10.59], [-6.15, 0.71, 10.59], [-7.44, -0.03, 14.09], [-7.44, 1.39, 14.08], [-7.5, -0.08, 17.43], [-6.26, 0.63, 17.46], [-3.7, -2.13, 7.09], [-3.7, -0.71, 7.09], [-3.69, -2.13, 10.59], [-2.46, -1.42, 10.59], [-3.76, -2.16, 14.09], [-3.76, -0.74, 14.09], [-3.82, -2.2, 17.43], [-2.58, -1.49, 17.45], [-4.93, -0.0, 7.09], [-4.93, 1.41, 7.09], [-4.92, -0.0, 10.59], [-3.69, 0.71, 10.59], [-4.99, -0.03, 14.09], [-4.99, 1.39, 14.09], [-5.03, -0.07, 17.39], [-3.81, 0.64, 17.38], [-6.16, 2.12, 7.09], [-6.16, 3.54, 7.09], [-6.15, 2.12, 10.59], [-4.92, 2.83, 10.59], [-6.21, 2.1, 14.09], [-6.22, 3.52, 14.08], [-6.27, 2.05, 17.47], [-5.04, 2.76, 17.49], [-2.48, -0.0, 7.09], [-2.48, 1.41, 7.09], [-2.46, -0.0, 10.59], [-1.23, 0.71, 10.59], [-2.53, -0.03, 14.09], [-2.54, 1.39, 14.08], [-2.59, -0.07, 17.43], [-1.35, 0.63, 17.47], [-3.7, 2.12, 7.09], [-3.7, 3.54, 7.09], [-3.69, 2.12, 10.59], [-2.46, 2.83, 10.59], [-3.76, 2.09, 14.09], [-3.76, 3.51, 14.08], [-3.82, 2.05, 17.41], [-2.59, 2.76, 17.44], [-4.93, 4.25, 7.09], [-4.93, 5.67, 7.09], [-4.92, 4.25, 10.59], [-3.69, 4.96, 10.59], [-4.99, 4.22, 14.09], [-4.99, 5.64, 14.09], [-5.04, 4.19, 17.51], [-3.81, 4.89, 17.47], [-0.02, -0.0, 7.09], [-6.16, -4.97, 7.09], [-0.01, -0.0, 10.59], [-7.37, 2.83, 10.59], [-0.08, -0.03, 14.08], [-6.22, -5.0, 14.08], [-0.13, -0.07, 17.39], [-7.5, 2.76, 17.42], [-1.25, 2.12, 7.09], [-1.25, 3.54, 7.09], [-1.23, 2.12, 10.59], [-6.15, -3.55, 10.59], [-1.31, 2.1, 14.09], [-1.31, 3.51, 14.1], [-1.36, 2.05, 17.48], [-6.27, -3.62, 17.48], [-2.48, 4.25, 7.09], [-2.48, 5.67, 7.09], [-2.46, 4.25, 10.59], [-7.37, -1.42, 10.59], [-2.53, 4.22, 14.09], [-2.53, 5.64, 14.09], [-2.59, 4.18, 17.45], [-7.5, -1.49, 17.47], [-3.7, 6.38, 7.09], [-1.25, -0.71, 7.09], [-3.69, 6.38, 10.59], [-2.46, 7.09, 10.59], [-3.76, 6.35, 14.09], [-1.3, -0.74, 14.08], [-3.81, 6.31, 17.45], [-2.58, 7.02, 17.39], [-4.91, -4.83, 31.31], [-0.97, 0.52, 31.23], [-7.18, 2.05, 30.84], [-6.05, 1.77, 29.37], [-5.13, -4.77, 28.95], [-1.24, 0.58, 28.66], [-0.19, 0.32, 27.2], [-6.37, 1.85, 26.85], [-5.44, -4.7, 26.49], [-6.83, 3.55, 25.05], [-0.49, 0.4, 24.69], [-6.67, 1.93, 24.34], [-0.95, 2.09, 22.88], [-7.13, 3.62, 22.59], [-0.81, 0.48, 22.17], [-8.3, 2.33, 20.71], [-1.24, 2.16, 20.27], [-4.95, -4.82, 20.26], [-8.1, 0.7, 31.31], [-4.17, 6.05, 31.23], [-1.78, 5.46, 30.84], [-6.79, -1.2, 29.37], [-2.18, 7.14, 28.95], [-4.44, 6.11, 28.66], [-3.39, 5.85, 27.2], [-7.11, -1.12, 26.85], [-2.49, 7.21, 26.49], [-7.56, 0.57, 25.05], [-3.68, 5.93, 24.69], [-7.41, -1.05, 24.34], [-1.69, -0.89, 22.88], [-7.86, 0.64, 22.59], [-4.0, 6.01, 22.17], [-2.9, 5.74, 20.7], [-1.98, -0.81, 20.26], [-8.14, 0.71, 20.27], [-2.7, 4.1, 31.31], [-4.9, 3.07, 31.23], [-2.51, 2.48, 30.84], [-1.38, 2.2, 29.37], [-2.92, 4.16, 28.95], [-5.17, 3.14, 28.66], [-4.12, 2.88, 27.2], [-1.7, 2.28, 26.85], [-3.23, 4.24, 26.49], [-2.16, 3.97, 25.05], [-4.42, 2.95, 24.69], [-2.0, 2.35, 24.34], [-4.88, 4.64, 22.88], [-2.46, 4.05, 22.59], [-4.74, 3.03, 22.17], [-3.64, 2.76, 20.7], [-5.17, 4.71, 20.27], [-2.74, 4.12, 20.26], [-4.18, -1.85, 31.31], [-6.38, -2.88, 31.23], [-3.99, -3.48, 30.84], [-5.31, 4.75, 29.37], [-4.39, -1.8, 28.95], [-6.65, -2.82, 28.66], [-5.6, -3.08, 27.2], [-5.63, 4.83, 26.85], [-4.7, -1.72, 26.49], [-3.63, -1.98, 25.05], [-5.89, -3.0, 24.69], [-3.48, -3.6, 24.34], [-6.35, -1.31, 22.88], [-3.93, -1.91, 22.59], [-6.21, -2.92, 22.17], [-5.11, -3.2, 20.7], [-6.65, -1.24, 20.27], [-4.22, -1.84, 20.26], [-3.44, 1.12, 31.31], [-5.64, 0.09, 31.23], [-3.25, -0.5, 30.84], [-2.12, -0.78, 29.37], [-3.66, 1.18, 28.95], [-5.91, 0.16, 28.66], [-4.86, -0.1, 27.2], [-2.44, -0.7, 26.85], [-3.97, 1.26, 26.49], [-2.9, 0.99, 25.05], [-5.16, -0.02, 24.69], [-2.74, -0.63, 24.34], [-5.62, 1.67, 22.88], [-3.2, 1.07, 22.59], [-5.48, 0.05, 22.17], [-4.38, -0.22, 20.7], [-5.91, 1.75, 20.26], [-3.47, 1.14, 20.26]], "relaxed_positions_A": [[-4.93, -4.26, 7.09], [-4.93, -2.84, 7.09], [-4.92, -4.26, 10.59], [-3.69, -3.55, 10.59], [-4.99, -4.32, 14.02], [-5.0, -2.9, 14.02], [-5.05, -4.32, 17.36], [-3.82, -3.6, 17.37], [-6.16, -2.13, 7.09], [-6.16, -0.71, 7.09], [-6.15, -2.13, 10.59], [-4.92, -1.42, 10.59], [-6.22, -2.19, 14.02], [-6.22, -0.77, 14.01], [-6.28, -2.19, 17.38], [-5.05, -1.48, 17.34], [-7.39, -0.0, 7.09], [-7.39, 1.41, 7.09], [-7.37, -0.0, 10.59], [-6.15, 0.71, 10.59], [-7.45, -0.06, 14.01], [-7.45, 1.36, 14.01], [-7.51, -0.06, 17.34], [-6.27, 0.65, 17.34], [-3.7, -2.13, 7.09], [-3.7, -0.71, 7.09], [-3.69, -2.13, 10.59], [-2.46, -1.42, 10.59], [-3.77, -2.19, 14.02], [-3.77, -0.77, 14.01], [-3.82, -2.19, 17.36], [-2.59, -1.48, 17.35], [-4.93, -0.0, 7.09], [-4.93, 1.41, 7.09], [-4.92, -0.0, 10.59], [-3.69, 0.71, 10.59], [-5.0, -0.06, 14.01], [-5.0, 1.36, 14.01], [-5.05, -0.06, 17.31], [-3.82, 0.65, 17.31], [-6.16, 2.12, 7.09], [-6.16, 3.54, 7.09], [-6.15, 2.12, 10.59], [-4.92, 2.83, 10.59], [-6.22, 2.07, 14.01], [-6.22, 3.49, 14.02], [-6.28, 2.06, 17.35], [-5.05, 2.77, 17.38], [-2.48, -0.0, 7.09], [-2.48, 1.41, 7.09], [-2.46, -0.0, 10.59], [-1.23, 0.71, 10.59], [-2.54, -0.06, 14.01], [-2.54, 1.36, 14.01], [-2.6, -0.07, 17.34], [-1.36, 0.65, 17.36], [-3.7, 2.12, 7.09], [-3.7, 3.54, 7.09], [-3.69, 2.12, 10.59], [-2.46, 2.83, 10.59], [-3.77, 2.06, 14.01], [-3.77, 3.49, 14.02], [-3.82, 2.06, 17.33], [-2.6, 2.78, 17.36], [-4.93, 4.25, 7.09], [-4.93, 5.67, 7.09], [-4.92, 4.25, 10.59], [-3.69, 4.96, 10.59], [-4.99, 4.19, 14.02], [-5.0, 5.61, 14.02], [-5.05, 4.19, 17.39], [-3.82, 4.9, 17.37], [-0.02, -0.0, 7.09], [-6.16, -4.97, 7.09], [-0.01, -0.0, 10.59], [-7.37, 2.83, 10.59], [-0.08, -0.06, 14.01], [-6.22, -5.02, 14.02], [-0.14, -0.06, 17.31], [-7.51, 2.78, 17.33], [-1.25, 2.12, 7.09], [-1.25, 3.54, 7.09], [-1.23, 2.12, 10.59], [-6.15, -3.55, 10.59], [-1.31, 2.06, 14.02], [-1.31, 3.49, 14.02], [-1.37, 2.06, 17.38], [-6.27, -3.6, 17.38], [-2.48, 4.25, 7.09], [-2.48, 5.67, 7.09], [-2.46, 4.25, 10.59], [-7.37, -1.42, 10.59], [-2.54, 4.19, 14.02], [-2.54, 5.61, 14.02], [-2.6, 4.19, 17.37], [-7.51, -1.48, 17.36], [-3.7, 6.38, 7.09], [-1.25, -0.71, 7.09], [-3.69, 6.38, 10.59], [-2.46, 7.09, 10.59], [-3.77, 6.32, 14.02], [-1.31, -0.77, 14.01], [-3.82, 6.32, 17.34], [-2.59, 7.03, 17.31], [-4.92, -4.82, 31.36], [-0.98, 0.53, 31.27], [-7.19, 2.07, 30.89], [-6.06, 1.79, 29.41], [-5.14, -4.76, 29.0], [-1.25, 0.6, 28.71], [-0.2, 0.34, 27.24], [-6.38, 1.87, 26.89], [-5.45, -4.68, 26.54], [-6.84, 3.56, 25.09], [-0.49, 0.41, 24.72], [-6.67, 1.94, 24.38], [-0.95, 2.1, 22.91], [-7.12, 3.63, 22.63], [-0.82, 0.49, 22.2], [-8.28, 2.34, 20.76], [-1.21, 2.17, 20.31], [-4.91, -4.81, 20.31], [-8.11, 0.71, 31.36], [-4.17, 6.06, 31.27], [-1.79, 5.47, 30.89], [-6.8, -1.19, 29.41], [-2.19, 7.15, 29.0], [-4.45, 6.13, 28.71], [-3.39, 5.87, 27.24], [-7.12, -1.11, 26.89], [-2.5, 7.23, 26.54], [-7.57, 0.58, 25.09], [-3.68, 5.94, 24.72], [-7.4, -1.04, 24.38], [-1.68, -0.87, 22.91], [-7.86, 0.65, 22.63], [-4.0, 6.02, 22.21], [-2.87, 5.74, 20.76], [-1.95, -0.8, 20.29], [-8.11, 0.71, 20.32], [-2.71, 4.12, 31.36], [-4.91, 3.09, 31.27], [-2.52, 2.49, 30.89], [-1.39, 2.21, 29.41], [-2.93, 4.18, 29.0], [-5.18, 3.15, 28.71], [-4.13, 2.89, 27.24], [-1.71, 2.3, 26.89], [-3.24, 4.25, 26.54], [-2.17, 3.99, 25.09], [-4.42, 2.96, 24.72], [-2.0, 2.37, 24.38], [-4.88, 4.66, 22.92], [-2.45, 4.06, 22.63], [-4.74, 3.04, 22.2], [-3.61, 2.76, 20.76], [-5.14, 4.72, 20.31], [-2.7, 4.12, 20.31], [-4.18, -1.84, 31.36], [-6.39, -2.87, 31.27], [-4.0, -3.46, 30.89], [-5.32, 4.77, 29.41], [-4.4, -1.78, 29.0], [-6.66, -2.8, 28.71], [-5.61, -3.06, 27.24], [-5.64, 4.85, 26.89], [-4.71, -1.7, 26.54], [-3.64, -1.97, 25.09], [-5.89, -2.99, 24.72], [-3.48, -3.59, 24.38], [-6.35, -1.3, 22.91], [-3.93, -1.9, 22.63], [-6.22, -2.91, 22.21], [-5.09, -3.19, 20.76], [-6.62, -1.23, 20.3], [-4.18, -1.84, 20.32], [-3.45, 1.14, 31.36], [-5.65, 0.11, 31.27], [-3.26, -0.48, 30.89], [-2.13, -0.76, 29.41], [-3.66, 1.2, 29.0], [-5.92, 0.17, 28.71], [-4.87, -0.09, 27.24], [-2.45, -0.68, 26.89], [-3.97, 1.27, 26.54], [-2.91, 1.01, 25.09], [-5.16, -0.01, 24.72], [-2.74, -0.61, 24.38], [-5.61, 1.68, 22.91], [-3.19, 1.08, 22.63], [-5.48, 0.06, 22.2], [-4.35, -0.21, 20.76], [-5.88, 1.75, 20.3], [-3.44, 1.14, 20.32]], "largest_force_eV_per_A": 0.047}, "notes_on_the_results": {"warnings": ["C has few states at its Fermi level, which its faces, strain or doping can therefore move, and it's calculated without spin–orbit coupling. On this k-mesh its slab shows a gap of 0.18 eV, within which that level is unsure, and the standard errors allow half of it."]}, "run_times": ["structure search with the learned potential PET-MAD and D3 (194 atoms): 1,151 s on 16 vCPUs (AMD EPYC).", "r²SCAN+rVV10 relaxation of a slab in our DFT code, 3 runs (90 to 194 atoms): 36 to 1,283 s each on 16 vCPUs (AMD EPYC).", "r²SCAN+rVV10 single point of a slab in our DFT code (194 atoms): 430 s on 60 vCPUs (Intel Xeon).", "r²SCAN+rVV10 single point of a slab in our DFT code, 2 runs (90 to 104 atoms): 167 to 469 s each on 16 vCPUs (AMD EPYC)."]}